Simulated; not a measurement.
{"formula": "MgNi4Al8", "space_group": "I4/mmm", "property": "relaxed structure and formation energy", "method": {"name": "r²SCAN", "program": "dft", "known_error": "On alloys and other crystals with few anions or none in our tests, it missed measured formation enthalpies by 0.05 eV per atom and volumes by 1.5% on average. Its competing phases and elements may have used one too. Put on one zero, their energies agreed within 0.13 meV per atom in nine of ten, but about one magnetic run in fifty ended in another state."}, "notes": ["A learned potential took the relaxation's first steps, and DFT finished it. No distortion of lower symmetry was looked for, except any that an order of spins or orbitals brings, so the crystal may be unstable against one.", "The hull is built from a list of measured and predicted phases of these elements, in the same method. Most of those were relaxed by a learned potential and then loosely by DFT, which in a few left the potential's cell as it was.", "In our tests the cohesive energies of 22 transition metals missed by 0.4 eV per atom on average, and a compound carries its elements' errors in proportion.", "The states at the Fermi level are averaged over about 0.1 eV.", "A label such as Al1 counts that element's sites, in the structure's order.", "The formation energy is relative to hcp Mg, ferromagnetic fcc Ni and fcc Al.", "Our list of phases has no other structure of this formula, so none was compared."], "structure": {"cell": {"a": 8.449, "c": 5.031}, "sites": [["Mg", "2a", 0, 0, 0], ["Ni", "8f", 0.25, 0.25, 0.25], ["Al", "8i", 0.3401, 0, 0], ["Al", "8j", 0.2782, 0.5, 0]], "relaxed_in": "r²SCAN", "before_relaxation": {"source": "a calculated one from the Alexandria database", "space_group": "I4/mmm", "cell": {"a": 8.508, "c": 5.099}, "sites": [["Mg", "2a", 0, 0, 0], ["Ni", "8f", 0.25, 0.25, 0.25], ["Al", "8i", 0.3405, 0, 0], ["Al", "8j", 0.2776, 0.5, 0]]}}, "values": {"formation_energy_eV_per_atom": -0.457, "energy_above_hull_meV_per_atom": 42, "cohesive_energy_eV_per_atom": 4.23, "band_gap_eV": 0.0, "states_at_fermi_level_per_eV_per_atom": 0.33, "unenhanced_sommerfeld_coefficient_mJ_per_K2_per_mol_of_atoms": 0.77, "density_g_per_cm3": 4.39, "volume_Å3_per_atom": 13.82, "magnetic_order": "none", "dimensions_of_bonding": 3, "is_polar": false, "nearest_neighbours_Å": {"Ni–Al": 2.47, "Mg–Al": 2.87}, "neighbours": {"Mg": "12 Al (4 at 2.87 and 8 at 3.14 Å) and 8 Ni at 3.24 Å", "Ni": "8 Al (4 at 2.47 and 4 at 2.57 Å), 2 Ni at 2.52 Å and 2 Mg at 3.24 Å [icosahedron]", "Al1": "4 Ni at 2.57 Å, 9 Al (1 at 2.70, 4 at 2.71 and 4 at 3.16 Å) and 1 Mg at 2.87 Å", "Al2": "4 Ni at 2.47 Å, 6 Al (2 at 2.65 and 4 at 2.71 Å) and 2 Mg at 3.14 Å [distorted icosahedron]"}, "lowest_mixture_of_other_formulas": [{"formula": "Ni2Al3", "space_group": "P-3m1", "share_of_atoms": 0.406, "formation_energy_eV_per_atom": -0.64, "structure_is_from": "the Materials Project"}, {"formula": "Mg6Ni7Al16", "space_group": "Fm-3m", "share_of_atoms": 0.372, "formation_energy_eV_per_atom": -0.399, "structure_is_by_analogy": true}, {"formula": "NiAl3", "space_group": "Pnma", "share_of_atoms": 0.222, "formation_energy_eV_per_atom": -0.412, "structure_is_from": "the Materials Project"}], "energy_above_that_mixture_meV_per_atom": 42}, "notes_on_the_results": {"notes": ["The relaxed crystal is itself among the listed phases, one from Alexandria.", "No lower state came from starting with parallel spins."]}, "run_times": {"relaxation_and_ground_state": ["The learned potential PET-OMat, first guess at the structure, which DFT may not use (13 atoms): 6 s on 4 vCPUs (Intel Xeon).", "r²SCAN single point, 5 runs (13 atoms): from 6 s (180 k-points, light settings) to 11 s (500 k-points) on 4 vCPUs, summing to 43 s.", "r²SCAN relaxation, 2 runs (13 atoms): 14 s (256 k-points, 5 steps) and 20 s (500 k-points, 4 steps) on 4 vCPUs (Intel Xeon 6975P-C).", "r²SCAN single point with band energies (13 atoms, 256 k-points, bands at 140 k-points): 13 s on 4 vCPUs (AMD EPYC 9R45).", "Together these used 6.4 vCPU-minutes."]}}